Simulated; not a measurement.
{"title": "Selective deposition: a molecule's loss from a full layer of iPrOH [isopropanol] on bare W(110), by heat", "notation": "A star marks what is bound to the surface. Where an atom or a bond is called the face's, it may be the layer's.", "scope": "Only a few sorts of loss were searched, and “the by-product” is whatever leaves the layer. The molecule's going back as it came isn't among them. What a scission leaves on the metal wasn't followed further. No other isomer of what leaves was searched.", "series": [{"series": "Selective deposition: a molecule's loss from a layer of iPrOH [isopropanol] on each surface, by heat", "what_changes": "the surface"}, {"series": "Selective deposition: a molecule's loss from a layer of each inhibitor on bare W(110), by heat", "what_changes": "the inhibitor"}], "method": {"slab": "The slab was cut from the bulk crystal, with 4 atomic layers. The lowest 2 are held at the bulk's places. Its pattern was then repeated in a wider cell. It carries a layer of C₃H₇O from iPrOH, held by O–W bonds (iPrOH → C₃H₇O* + ½ H₂), with 6 in the cell, or 4.0 per nm². Learned potentials proposed that packing, and it's full by our own criterion. For each sort of loss up to three molecules were tried, from the half that the potential finds better held (or the nearest pairs, for a disulfide), and the easiest is given. A weaker one may go sooner, and the last ones later. For this record DFT relaxed all but the 42 held atoms of the slab's 150 (W₈₄C₁₈H₄₂O₆), in a periodic cell of 12.94 by 12.94 Å at 118° (1.48 nm²) that is 27.5 Å high.", "dft": "Plane-wave PAW DFT, with a cutoff of 540 eV (around which the plane waves fade out), a 2×2 mesh of k-points shifted from Γ by 0.5 and 0.5 of a step, Gaussian smearing of 0.2 eV and a dipole correction. Each gas is one molecule in a box, at the same cutoff. Structures were converged on r²SCAN+rVV10's own forces, to 0.03 eV/Å unless a doubt says otherwise, by our optimiser, in which a learned potential only chooses the next point. Each energy is then a single point with a search for lower electronic states, magnetic ones included. The values in optB88-vdW, rev-vdW-DF2 and RPBE are such single points on r²SCAN+rVV10's structures, and not those methods' own minima or saddles. RPBE has no dispersion term, so can put a state that dispersion binds, as it does a large adsorbed molecule, far too high.", "search_for_reactions": "The sorts of reaction were chosen by rule, from the molecule's groups and the face's sites. Each was searched with the potential PET-MAD (PET-MAD-S 1.6, learned from r²SCAN without spin), with D3(BJ) added, from many conformers at a few sites of each kind, by climbing from half-made bonds and by driving them. DFT followed the likeliest paths of the likeliest sorts, going by their tops and by how firmly their products are held. A product is its own path's, where one was joined, and a lower one may lie at another site. A saddle has a negative curvature in DFT, and was followed down on both sides unless its outcome says otherwise. No barrier was searched for between the layer and a path's own start. A lower path, or another reaction altogether, may exist.", "warnings": "The optimiser's points go through the program's interface for dynamics, which can warn of a trajectory's energy whenever the search jumps to an unrelated structure. A real change of electronic state at a given structure shows against its single point, and is then listed as a doubt.", "states": "All of these are r²SCAN+rVV10's, unless a key names another method. An atom's number is its place in the cell, and a bonded neighbour is any atom within about 1.3 times the sum of the covalent radii, which at a saddle can be a mere contact. Energies count from the surface before the step, with any arriving gas far away. An imaginary wavenumber is from DFT's curvature along a direction that the optimiser's model gave, so its size is a lower limit. Atoms' moments are Hirshfeld's. The dipole is the whole cell's, and is positive where its positive end is on top. Positions are those of the molecule and the atoms that hold it, with the vacuum along +z."}, "known_errors": ["This method's transition states missed our check against measurements: r²SCAN+rVV10 put 18 of 19, mostly of small molecules on silicon and metals, lower against the gas than experiments do, and was off by 0.38 eV on average (76% of their mean size, or 3.7 decades in a rate at 250 °C), and rev-vdW-DF2 by 0.30 eV (59%). A second check judged r²SCAN+rVV10's mean errors by pass marks that we fixed beforehand. Its measurements are mostly of small molecules, and its desorptions mostly of weakly bound ones, near 200 K. The 55 free-energy barriers to desorption from metals were 22% off, mostly too high, which passes, but is no better than guessing one value for all (rev-vdW-DF2 was 30% off, mostly too low, and misses). Without Au and Ag r²SCAN+rVV10's error is 32%, which would miss. The 31 on bare oxides and graphite were 18% off, which passes (rev-vdW-DF2 was 29% off, and misses). The 20 prefactors of desorption were 1.5 decades off, mostly too high, which only just passes, but is no better than guessing one value for all. The 16 free-energy barriers to a first reaction on metals were 26% off, mostly too low, which misses (rev-vdW-DF2 was 26% off, mostly too low, and misses). The 14 free-energy barriers to a layer's decomposition on metals were 51% off, mostly too high, which misses, and is no better than guessing one value for all (rev-vdW-DF2 was 50% off, and misses). The worst was four times too high, in a perfect layer that left its fragments no free site, and 3 more layers gave no value. The 10 chances that a precursor reacts at a collision were 4.2 decades off, too high in 8, which misses, and is no better than guessing one value for all (rev-vdW-DF2 was 4.0 decades off, too high in 8, and misses). About half of those references are our estimates from the dose that saturates a face, whereas the calculation is for its best site. The 12 chances that H₂ or CH₄ reacts at a collision with a metal were 1.6 decades off, too high in 12, which passes (rev-vdW-DF2 was 1.0 decades off, too high in 10, and passes). The 43 full layers' densities were 27% off, which misses. On metals the outcome was right for 42 of 43 molecules that react on heating, and 18 of 27 that leave whole, which misses. Another 5 of its slowest cases hadn't ended. No rate was checked for a precursor of Mo, Ru or Hf, on a native oxide, or for any precursor on a layer.", "Outside the rates, energies are electronic ones, extrapolated to no smearing, with no zero-point, thermal or entropy terms and no spin–orbit coupling. They hold for this slab and coverage, and the slab's size wasn't varied for this case.", "The layer is one small, perfect patch, and its neighbours' rearranging adds noise to every energy. A molecule beside a gap, a step or an earlier loss may go much sooner. One that has made further bonds to the face or to its neighbours, which this layer leaves out, may go much later.", "These are calculated steps on ideal slabs, and no forecast of whether or where a film grows, even where the methods agree. A rule that we built on such steps called 22 of 50 published cases of selective deposition rightly (44%), where always saying “no selectivity” gets 25."], "doubts": ["Some of these results are doubtful; see the notes after them."], "reactions": [{"sort": "O–C scission", "equation": "C₃H₇O* → C₃H₇* + O*", "outcome": "DFT joined no sound path from the reactants to the product. A proposed top converged to a saddle, which wasn't followed down.", "doubts": ["Some of these results are doubtful; see the notes after them."], "values": [{"quantity": "energy of the highest saddle, from the surface before it", "eV": {"r²SCAN+rVV10": 0.58, "optB88-vdW": 0.63, "rev-vdW-DF2": 0.64, "RPBE": 0.68}, "agreement": "The slab's 3 methods with dispersion agree on the sign, and span 0.06 eV, or 10% of r²SCAN+rVV10's value. RPBE, without dispersion, has the same sign as r²SCAN+rVV10."}, {"quantity": "reaction energy with all the products on the surface, from the surface before it", "eV": {"r²SCAN+rVV10": -0.84, "optB88-vdW": -0.61, "rev-vdW-DF2": -0.67, "RPBE": -0.33}, "agreement": "The slab's 3 methods with dispersion agree on the sign, and span 0.23 eV, or 27% of r²SCAN+rVV10's value. RPBE, without dispersion, has the same sign as r²SCAN+rVV10."}], "states": [{"state": "the saddle", "lengths_Å": {"O143–C141": 2.17, "C141–W81": 4.19}, "imaginary_wavenumber_per_cm": 214, "bonded_neighbours_Å": {"W81": "O88 2.25, 10 W at 2.65 to 3.20", "C141": "H147 1.09, C142 1.46, C140 1.46", "O143": "W84 2.05, W80 2.09, W83 2.13"}, "bader_charges_e": {"W81": 0.13, "C141": 0.04, "O143": -1.15}, "moments_muB": {"cell": 0.65, "W81": -0.01, "C141": 0.41, "O143": 0.0}, "work_function_eV": 2.82, "dipole_e_Å": 1.83}, {"state": "the surface after the step", "is": "a minimum", "energy_eV": -0.84, "lengths_Å": {"O88–C86": 2.82, "C86–W77": 2.26}, "bonded_neighbours_Å": {"W77": "O88 2.12, C86 2.26, 10 W at 2.64 to 3.21", "C86": "H92 1.13, C87 1.52, C85 1.53, W77 2.26, W73 2.56", "O88": "W82 2.02, W81 2.05, W77 2.12"}, "bader_charges_e": {"W77": 0.6, "C86": -0.31, "O88": -1.19}, "work_function_eV": 2.95, "dipole_e_Å": 1.72, "other_bonds_since_the_reactants": "W73–C86, W73–H92 and W76–H94 formed"}], "positions_Å": {"the saddle": "W80 -0.04 0.02 12.69; W81 -0.26 2.74 12.66; W83 2.65 -1.55 12.71; W84 2.52 1.16 12.63; C140 2.84 0.28 16.44; C141 1.60 0.81 15.88; C142 0.26 0.42 16.29; O143 1.63 -0.14 13.94; H147 1.69 1.74 15.33", "the surface after the step": "W80 -0.02 0.02 12.68; W81 -0.26 2.78 12.63; W84 2.48 1.14 12.71; C140 1.98 1.94 16.20; C141 0.78 1.41 15.44; C142 -0.19 0.67 16.34; O143 1.20 0.54 14.37; H147 0.26 2.28 14.99"}, "notes_on_the_results": {"doubts": ["Its top has no imaginary vibration among the atoms that were moved, so it's very flat, or needs more of the face to move.", "Its saddle is DFT's version of a proposed path's top, and wasn't joined to the reactants and the product, so a higher one may lie on the way.", "The single point of the saddle, whose energy is the one used, lies 0.11 eV below the run that made its structure, so the two are probably in different electronic states."]}}, {"sort": "loss of an alkene", "equation": "C₃H₇O* → C₃H₆ + OH*", "reacting_bonds": {"where_the_path's_search_began": "with a hydrogen going to an O atom bonded to one C and two W, for the first molecule that was tried", "bonds_to_form": ["H146–O143"], "bonds_to_break": ["O143–C141", "C140–H146"]}, "outcome": "Two saddles were found on the path.", "values": [{"quantity": "energy of the highest saddle, from the surface before it", "eV": {"r²SCAN+rVV10": 0.96, "optB88-vdW": 0.98, "rev-vdW-DF2": 0.95, "RPBE": 0.81}, "agreement": "The slab's 3 methods with dispersion agree on the sign, and span 0.03 eV, or 3% of r²SCAN+rVV10's value. RPBE, without dispersion, has the same sign as r²SCAN+rVV10."}, {"quantity": "largest rise to a saddle on the path itself, between the two states that give it in r²SCAN+rVV10", "definition": "The energy of saddle 2 less that of intermediate 2. It's the path's largest rise from a minimum to a later saddle.", "eV": {"r²SCAN+rVV10": 1.1, "optB88-vdW": 0.92, "rev-vdW-DF2": 0.84, "RPBE": 1.24}, "agreement": "The slab's 3 methods with dispersion span 0.26 eV, or 24% of r²SCAN+rVV10's value."}, {"quantity": "reaction energy with all the products on the surface, from the surface before it", "eV": {"r²SCAN+rVV10": 0.32, "optB88-vdW": 0.36, "rev-vdW-DF2": 0.38, "RPBE": 0.05}, "agreement": "The slab's 3 methods with dispersion agree on the sign, and span 0.06 eV, or 19% of r²SCAN+rVV10's value. RPBE, without dispersion, has the same sign as r²SCAN+rVV10."}, {"quantity": "reaction energy with the by-product in the gas, from the surface before it", "eV": {"r²SCAN+rVV10": 0.76, "optB88-vdW": 0.89, "rev-vdW-DF2": 0.79, "RPBE": -0.26}, "agreement": "The slab's 3 methods with dispersion agree on the sign, and span 0.13 eV, or 17% of r²SCAN+rVV10's value. RPBE, without dispersion, has the opposite sign to r²SCAN+rVV10."}, {"quantity": "desorption energy of the by-product, which includes the surface's relaxation afterwards, with no barrier searched for", "eV": {"r²SCAN+rVV10": 0.45, "optB88-vdW": 0.53, "rev-vdW-DF2": 0.41, "RPBE": -0.32}, "agreement": "The slab's 3 methods with dispersion agree on the sign, and span 0.12 eV, or 27% of r²SCAN+rVV10's value. RPBE, without dispersion, has the opposite sign to r²SCAN+rVV10."}], "notes": ["Where two minima follow each other on the path, the saddle between them wasn't located. They can differ in conformation or in bonding."], "states": [{"state": "saddle 2", "is": "a saddle", "energy_eV": 0.96, "lengths_Å": {"H146–O143": 1.26, "O143–C141": 3.15, "C140–H146": 1.34}, "angles_deg": {"C141–O143–H146": 28, "C140–H146–O143": 165}, "imaginary_wavenumber_per_cm": 1914, "bonded_neighbours_Å": {"C140": "H145 1.09, H144 1.10, H146 1.34, C141 1.39", "C141": "H147 1.08, C140 1.39, C142 1.48", "O143": "W84 2.07, W83 2.13, W80 2.16", "H146": "C140 1.34"}, "bader_charges_e": {"C140": -0.17, "C141": -0.04, "O143": -1.21, "H146": 0.41}, "moments_muB": {"cell": 0.4, "C140": 0.01, "C141": 0.21, "O143": -0.01, "H146": 0.02}, "work_function_eV": 2.66, "dipole_e_Å": 1.96, "other_bonds_since_the_reactants": "W83–O143 formed"}, {"state": "the path's end", "is": "a minimum", "energy_eV": 0.32, "lengths_Å": {"H146–O143": 0.97, "O143–C141": 3.14, "C140–H146": 2.26}, "bonded_neighbours_Å": {"C140": "H145 1.09, H144 1.09, C141 1.33", "C141": "H147 1.09, C140 1.33, C142 1.49", "O143": "H146 0.97, W84 2.12, W83 2.21, W80 2.24", "H146": "O143 0.97"}, "bader_charges_e": {"C140": -0.09, "C141": -0.05, "O143": -1.29, "H146": 0.61}, "work_function_eV": 2.59, "dipole_e_Å": 2.01, "other_bonds_since_the_reactants": "W83–O143 formed"}, {"state": "the surface after the step", "is": "a minimum", "lengths_Å": {"H146–O143": 0.96}, "bonded_neighbours_Å": {"O143": "H146 0.96, W84 2.14, W83 2.24, W80 2.26", "H146": "O143 0.96"}, "bader_charges_e": {"O143": -1.28, "H146": 0.6}, "work_function_eV": 2.6, "dipole_e_Å": 2.01, "other_bonds_since_the_reactants": "W83–O132 and W83–O143 formed"}]}, {"sort": "loss of a β hydrogen", "equation": "C₃H₇O* → C₃H₆O + H*", "reacting_bonds": {"where_the_path's_search_began": "with that hydrogen brought to a W atom bonded to one O and ten W, for the first molecule that was tried", "bonds_to_break": ["C141–H147"], "pairs_that_the_search_drew_together": ["H147–W84"], "bonds_free_to_break_or_stay": ["O143–W80", "O143–W84"]}, "outcome": "One saddle was found on the path.", "values": [{"quantity": "energy of the highest saddle, from the surface before it", "eV": {"r²SCAN+rVV10": 0.88, "optB88-vdW": 1.05, "rev-vdW-DF2": 0.94, "RPBE": 1.15}, "agreement": "The slab's 3 methods with dispersion agree on the sign, and span 0.17 eV, or 19% of r²SCAN+rVV10's value. RPBE, without dispersion, has the same sign as r²SCAN+rVV10."}, {"quantity": "reaction energy with all the products on the surface, from the surface before it", "eV": {"r²SCAN+rVV10": 0.16, "optB88-vdW": 0.39, "rev-vdW-DF2": 0.3, "RPBE": 0.54}, "agreement": "The slab's 3 methods with dispersion agree on the sign, and span 0.23 eV, or 144% of r²SCAN+rVV10's value. RPBE, without dispersion, has the same sign as r²SCAN+rVV10."}, {"quantity": "reaction energy with the by-product in the gas, from the surface before it", "eV": {"r²SCAN+rVV10": 1.7, "optB88-vdW": 1.71, "rev-vdW-DF2": 1.56, "RPBE": 0.0}, "agreement": "The slab's 3 methods with dispersion agree on the sign, and span 0.15 eV, or 9% of r²SCAN+rVV10's value."}, {"quantity": "desorption energy of the by-product, which includes the surface's relaxation afterwards, with no barrier searched for", "eV": {"r²SCAN+rVV10": 1.53, "optB88-vdW": 1.32, "rev-vdW-DF2": 1.26, "RPBE": -0.54}, "agreement": "The slab's 3 methods with dispersion agree on the sign, and span 0.27 eV, or 18% of r²SCAN+rVV10's value. RPBE, without dispersion, has the opposite sign to r²SCAN+rVV10."}], "states": [{"state": "the saddle", "is": "a saddle", "energy_eV": 0.88, "lengths_Å": {"C141–H147": 1.52, "H147–W84": 3.32, "O143–W80": 2.15, "O143–W84": 2.19}, "imaginary_wavenumber_per_cm": 994, "bonded_neighbours_Å": {"W80": "O143 2.15, O110 2.30, 10 W at 2.59 to 3.22", "W84": "O143 2.19, 10 W at 2.60 to 3.18", "C141": "O143 1.43, C142 1.51, C140 1.51, W81 2.41", "O143": "C141 1.43, W80 2.15, W84 2.19, W81 2.36", "H147": "W81 1.83"}, "bader_charges_e": {"W80": 0.38, "W84": 0.21, "C141": 0.34, "O143": -1.19, "H147": -0.18}, "work_function_eV": 2.79, "dipole_e_Å": 1.86, "other_bonds_since_the_reactants": "W80–O110, W81–C141, W81–O143 and W81–H147 formed, and W78–O110 and W81–O88 parted"}, {"state": "the path's end", "is": "a minimum", "energy_eV": 0.16, "lengths_Å": {"C141–H147": 2.4, "H147–W84": 3.65, "O143–W80": 2.1, "O143–W84": 2.15}, "bonded_neighbours_Å": {"W80": "O143 2.10, O110 2.29, 10 W at 2.59 to 3.23", "W84": "O143 2.15, 10 W at 2.60 to 3.17", "C141": "O143 1.48, C142 1.51, C140 1.51, W81 2.23", "O143": "C141 1.48, W80 2.10, W84 2.15, W81 2.30", "H147": "W81 1.92, W82 1.95, W64 1.95"}, "bader_charges_e": {"W80": 0.41, "W84": 0.24, "C141": 0.15, "O143": -1.15, "H147": -0.46}, "work_function_eV": 2.89, "dipole_e_Å": 1.77, "other_bonds_since_the_reactants": "W64–H147, W80–O110, W81–C141, W81–O143, W81–H147 and W82–H147 formed, and W78–O110 and W81–O88 parted"}, {"state": "the surface after the step", "is": "a minimum", "lengths_Å": {"H147–W84": 3.53}, "bonded_neighbours_Å": {"W80": "O110 2.22, 10 W at 2.63 to 3.14", "W84": "10 W at 2.61 to 3.15", "H147": "W64 1.92, W81 1.92"}, "bader_charges_e": {"W80": 0.19, "W84": -0.03, "H147": -0.5}, "work_function_eV": 2.93, "dipole_e_Å": 1.74, "other_bonds_since_the_reactants": "W64–H147, W80–O110 and W81–H147 formed, and W78–O110 and W81–O88 parted"}]}], "rates": {"about": "Rates are by transition-state theory, from each named method's energies on r²SCAN+rVV10's structures, with a value for each temperature. The spread is the range of the methods' logarithms. rev-vdW-DF2 and optB88-vdW are close kin, so their agreement shows little. Gases are ideal, with their translation, rigid rotation, symmetry number and spin. Estimated vibrations come from a rule of ours, which turns a gas's rigid motions into soft vibrations and is fitted to calculated ones, so their prefactors are only typical ones. On 919 calculated states, most of them outside that fit, it misses the free energy's thermal part by 12% on average (about 13-fold in a rate at 280 °C), and by far more with bulky ligands, so it's shifted to match a like calculated state where there is one. Every site is taken to cover 0.2 nm², to match the calculated one, to ignore its neighbours and to trap each molecule that strikes it while it's empty. Desorption follows from that by detailed balance. “At once” marks a constant over kT/h, about 10¹³ s⁻¹, where this theory fails and no spread is given. A reaction's rate is how fast an unreacted site is converted for good, if that were its only reaction. A product can fall back until its by-product leaves, or until a further step uses it up, which is assumed to take a second. Only the time that a site spends unreacted is counted, so a rate can exceed that step's. A layer's group that leaves as a molecule counts as lost only once it's in the gas. Tunnelling, other conformers and a weakly bound molecule's free gliding are left out, so the spread isn't the whole error. These are single steps on an ideal face, and not rates of growth.", "celsius": [150, 250, 350, 450], "reactions": [{"equation": "C₃H₇O* → C₃H₇* + O*", "note": "By r²SCAN+rVV10 at 350 °C its product mostly falls back, so its rate rests on the assumed further step, and would be higher if that is quicker, as when its parts move apart on the metal or one of them desorbs.", "vibrations": "estimated", "over_its_transition_state": {"log10_prefactor_per_second_at_250_C": 13.5, "arrhenius_activation_energy_eV_at_250_C": {"r²SCAN+rVV10": 0.63, "rev-vdW-DF2": 0.69, "optB88-vdW": 0.68}, "log10_rate_constant_per_second": {"r²SCAN+rVV10": [6.0, 7.4, 8.4, 9.1], "rev-vdW-DF2": [5.3, 6.9, 7.9, 8.7], "optB88-vdW": [5.4, 6.9, 8.0, 8.8], "spread": [0.7, 0.5, 0.5, 0.4]}}, "log10_reverse_rate_constant_per_second": {"r²SCAN+rVV10": [-3.9, -0.6, 1.6, 3.3], "rev-vdW-DF2": [-2.7, 0.4, 2.5, 4.0], "optB88-vdW": [-1.9, 1.1, 3.1, 4.5], "spread": [2.0, 1.7, 1.5, 1.2]}, "log10_rate_of_first_reaching_its_product_per_site_per_second": {"r²SCAN+rVV10": [6.0, 7.4, 8.4, 9.1], "rev-vdW-DF2": [5.3, 6.9, 7.9, 8.7], "optB88-vdW": [5.4, 6.9, 8.0, 8.8], "spread": [0.7, 0.5, 0.5, 0.4]}, "log10_rate_per_site_per_second_if_it_were_the_only_reaction": {"r²SCAN+rVV10": [6.0, 7.4, 6.8, 5.8], "rev-vdW-DF2": [5.3, 6.3, 5.4, 4.7], "optB88-vdW": [5.4, 5.8, 4.9, 4.2], "spread": [0.7, 1.6, 1.9, 1.6]}}, {"equation": "C₃H₇O* → C₃H₆ + OH*", "vibrations": "estimated", "over_its_transition_state": {"log10_prefactor_per_second_at_250_C": 13.5, "arrhenius_activation_energy_eV_at_250_C": {"r²SCAN+rVV10": 0.95, "rev-vdW-DF2": 0.94, "optB88-vdW": 0.97}, "log10_rate_constant_per_second": {"r²SCAN+rVV10": [2.1, 4.3, 5.8, 6.8], "rev-vdW-DF2": [2.2, 4.4, 5.8, 6.9], "optB88-vdW": [1.9, 4.1, 5.6, 6.7], "spread": [0.3, 0.3, 0.2, 0.2]}}, "log10_reverse_rate_constant_per_second": {"r²SCAN+rVV10": [5.9, 7.3, 8.3, 9.1], "rev-vdW-DF2": [6.7, 8.0, 8.9, 9.5], "optB88-vdW": [6.2, 7.6, 8.6, 9.3], "spread": [0.8, 0.7, 0.6, 0.4]}, "desorption_of_its_by_product": {"log10_rate_constant_per_second": {"r²SCAN+rVV10": [12.8, "at once", "at once", "at once"], "rev-vdW-DF2": ["at once", "at once", "at once", "at once"], "optB88-vdW": [11.9, 12.8, "at once", "at once"]}}, "log10_rate_per_site_per_second_if_it_were_the_only_reaction": {"r²SCAN+rVV10": [2.1, 4.3, 5.8, 6.8], "rev-vdW-DF2": [2.2, 4.4, 5.8, 6.9], "optB88-vdW": [1.9, 4.1, 5.6, 6.7], "spread": [0.3, 0.3, 0.2, 0.2]}}, {"equation": "C₃H₇O* → C₃H₆O + H*", "vibrations": "estimated", "over_its_transition_state": {"log10_prefactor_per_second_at_250_C": 13.5, "log10_rate_constant_per_second": {"r²SCAN+rVV10": [3.1, 5.1, 6.5, 7.4], "rev-vdW-DF2": [2.4, 4.5, 6.0, 7.0], "optB88-vdW": [1.1, 3.5, 5.1, 6.3], "spread": [2.0, 1.6, 1.4, 1.1]}}, "log10_rate_per_site_per_second_if_it_were_the_only_reaction": {"r²SCAN+rVV10": [-1.2, 2.3, 4.5, 6.2], "rev-vdW-DF2": [0.6, 3.6, 5.6, 6.8], "optB88-vdW": [-1.2, 2.2, 4.5, 5.9], "spread": [1.8, 1.4, 1.1, 0.9]}}]}, "notes_on_the_results": {"doubts": ["The layer is crowded, in that its weakest molecule gains 0.8 eV less than a lone one in r²SCAN+rVV10. Any one molecule's loss can relieve that, so a fast loss may only thin the layer.", "In C₃H₇O* → C₃H₇* + O* nothing was followed to the gas. Its products were reached by no joined path, and may still lie far above their lowest places. So the molecule may decompose nearly as fast as it crosses that top."]}, "run_times": ["r²SCAN+rVV10 relaxation, with the learned potential PET-MAD choosing the steps, 4 runs (140 to 150 atoms): 226 to 2,840 s each on 16 vCPUs (AMD EPYC, Intel Xeon).", "r²SCAN+rVV10 single point, with a search for lower electronic states, 15 runs (140 to 150 atoms): 899 to 4,343 s each on 16 vCPUs (AMD EPYC, Intel Xeon).", "search for the step's paths with the learned potential PET-MAD and D3(BJ), 3 runs (150 atoms): 3,289 to 4,675 s each on 32 vCPUs (AMD EPYC).", "r²SCAN+rVV10 search for saddles and their ends in the DFT code, with the learned potential PET-MAD choosing the steps, 3 runs (150 atoms): 4,208 to 54,086 s each on 16 vCPUs (AMD EPYC, Intel Xeon).", "search for the lowest product with the learned potential PET-MAD and D3(BJ) (150 atoms): 463 s on 32 vCPUs (AMD EPYC).", "r²SCAN+rVV10 search near a path's top in the DFT code, with the learned potential PET-MAD choosing the steps, 2 runs (150 atoms): 989 to 1,402 s each on 16 vCPUs (Intel Xeon).", "rev-vdW-DF2 single point, with a search for lower electronic states (150 atoms): 481 s on 32 vCPUs (AMD EPYC).", "optB88-vdW single point, with a search for lower electronic states (150 atoms): 365 s on 32 vCPUs (AMD EPYC).", "RPBE single point, with a search for lower electronic states (150 atoms): 425 s on 32 vCPUs (Intel Xeon).", "rev-vdW-DF2 single point, with a search for lower electronic states, 2 runs (150 atoms): 474 to 886 s each on 16 vCPUs (AMD EPYC, Intel Xeon).", "optB88-vdW single point, with a search for lower electronic states, 2 runs (150 atoms): 523 to 1,144 s each on 16 vCPUs (AMD EPYC, Intel Xeon).", "RPBE single point, with a search for lower electronic states, 2 runs (150 atoms): 1,029 to 1,306 s each on 16 vCPUs (Intel Xeon).", "r²SCAN+rVV10 relaxation of a molecule in the DFT code, with the learned potential PET-MAD choosing the steps, 2 runs (9 to 10 atoms): 62 to 64 s each on 8 vCPUs (Intel Xeon).", "r²SCAN+rVV10 single point of a molecule in the DFT code, with a search for lower electronic states, 2 runs (9 to 10 atoms): 52 to 85 s each on 8 vCPUs (Intel Xeon).", "rev-vdW-DF2 single point of a molecule in the DFT code, with a search for lower electronic states, 2 runs (9 to 10 atoms): 29 to 37 s each on 8 vCPUs (Intel Xeon).", "optB88-vdW single point of a molecule in the DFT code, with a search for lower electronic states, 2 runs (9 to 10 atoms): 28 to 37 s each on 8 vCPUs (Intel Xeon).", "RPBE single point of a molecule in the DFT code, with a search for lower electronic states, 2 runs (9 to 10 atoms): 16 to 23 s each on 8 vCPUs (Intel Xeon).", "rev-vdW-DF2 single points on 3 structures in the DFT code, with a search for lower electronic states (150 atoms): 1,183 s on 16 vCPUs (Intel Xeon).", "optB88-vdW single points on 3 structures in the DFT code, with a search for lower electronic states (150 atoms): 1,392 s on 16 vCPUs (AMD EPYC).", "RPBE single points on 3 structures in the DFT code, with a search for lower electronic states (150 atoms): 1,279 s on 16 vCPUs (AMD EPYC).", "r²SCAN+rVV10 search for saddles and their ends in the DFT code, with the learned potential PET-MAD choosing the steps (150 atoms): 25,936 s on 32 vCPUs (Intel Xeon).", "r²SCAN+rVV10 single point, with a search for lower electronic states, 6 runs (150 atoms): 408 to 2,147 s each on 32 vCPUs (AMD EPYC, Intel Xeon).", "rev-vdW-DF2 single points on 5 structures in the DFT code, with a search for lower electronic states (150 atoms): 4,849 s on 32 vCPUs (Intel Xeon).", "optB88-vdW single points on 5 structures in the DFT code, with a search for lower electronic states (150 atoms): 6,197 s on 32 vCPUs (Intel Xeon).", "RPBE single points on 5 structures in the DFT code, with a search for lower electronic states (150 atoms): 1,994 s on 32 vCPUs (AMD EPYC).", "r²SCAN+rVV10 force constants by finite differences in the DFT code, 4 runs (150 atoms): 1,182 to 2,533 s each on 16 vCPUs (Intel Xeon)."]}